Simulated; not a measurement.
{"formula": "V8N", "space_group": "P4_2/mnm", "property": "surface energy and work function", "of": {"face": "(1 1 0)", "terminations": ["half a plane of V, with 2 V at 0.21 Å beneath it as cut", "half a plane of V, with V4N2 at 1.38 Å beneath it as cut"]}, "method": {"name": "r²SCAN on a slab", "program": "dft", "known_error": "In our r²SCAN tests, work functions were 0.2 eV too low on average and up to 0.7 (37 faces of 16 crystals), and five elements' mean surface energies within 21% of measurement; compounds' are untested."}, "notes": ["The surface stress is rough: in our test on one face of a metal, it went from 0.8 to 1.9 N/m with the mesh and the thickness.", "The cut leaves half of one plane on each side, and a face that ends in a whole plane can have very different values.", "The cut breaks 66.1 V–V (2.49 to 3.17 Å) and 5.5 V–N (1.93 to 2.02 Å) bonds per nm², for the two new faces together.", "The slab's two sides differ, so its energy and stress are their means, and any pair of numbers is in the order of the terminations.", "The slab is bare and stoichiometric. A learned potential (PET-OMat) chose its cut and starting positions, from which r²SCAN relaxed it, with its middle held. A reconstruction may have been missed, and no other thickness was tried."], "structure": {"cell": {"a": 8.678, "c": 2.959}, "sites": [["V", "4f", 0.1569, 0.1569, 0], ["V", "4f", 0.3877, 0.3877, 0], ["V", "8i", 0.1149, 0.6268, 0], ["N", "2a", 0, 0, 0]], "relaxed_in": "r²SCAN", "starting_structure": "a calculated one from the Materials Project", "slab": {"atoms": 72, "thickness_A": 12.3, "surface_cell": {"a": 2.96, "b": 24.55, "gamma": 90.0}}}, "values": {"mean_surface_energy_J_per_m2": 2.81, "work_function_eV": [3.69, 3.87], "mean_tensile_surface_stress_averaged_over_directions_N_per_m": 2.6, "outer_atoms_move_out_from_slab_middle_A": [{"V": -0.21}, {"V": -0.22}]}, "ground_state": {"method": "r²SCAN", "program": "dft", "energy_above_hull_meV_per_atom": 0, "magnetic_order": "none"}, "notes_on_the_results": {"notes": ["Another cut of this face gives 2.69 J/m², as the mean of its two sides."]}, "run_times": {"this_property": ["The learned potential PET-OMat, first guess at the structure, which DFT may not use (18 atoms): 8 s on 4 vCPUs (Intel Xeon).", "The learned potential PET-OMat, screening and relaxations of candidate slabs, 3 runs (at most 112 atoms): from 58 s (1 face) to 3.1 min (9 faces) on 16 vCPUs, summing to 6.2 min.", "r²SCAN relaxation in a fixed cell, 4 runs (cell with vacuum): from 39 s (36 atoms, 39 k-points, 5 steps) to 3.8 min (54 atoms, 26 k-points, 8 steps) on 16 vCPUs (AMD EPYC), summing to 9.0 min.", "r²SCAN single point, 8 runs: from 31 s (18 atoms, 1,064 k-points) to 2.2 min (54 atoms, 57 k-points, cell with vacuum) on 16 vCPUs (AMD EPYC), summing to 9.5 min.", "Together these used 6.6 vCPU-hours.", "These runs were for 4 cuts of its faces together."]}}